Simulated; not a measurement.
{"material": "YSi on InGaAs₂(110)", "family": "semiconductors under one contact", "design": {"semiconductor": "InGaAs2", "face": "(110)", "contact": "YSi"}, "name": "YSi on InGaAs₂(110)", "semiconductor": "InGaAs2", "semiconductor_face": "(110)", "contact": "YSi", "contact_structure": "CrB type", "contact_space_group": "Cmcm", "spin": "none, so any magnetic order is left out", "terminating_element": null, "segregated_element": null, "method": "Periodic cells of alternating semiconductor and contact, each with two interfaces and its own orientation of the contact, which takes the strain. The learned potential PET-MAD chose each cell's endings and arrangement. Our DFT code then relaxed all but the semiconductor's middle in r²SCAN (PAW, 480 eV). A barrier joins r²SCAN's Fermi level to the bulk's HSE06 band edges through the electrostatic potential in that middle, with spin–orbit coupling in the valence edge. It and the interface energy are means of the cell's two interfaces. The interface energy is against the bulk semiconductor and the strained contact, whose strain energy is the learned potential's, at the chemical potentials given, which are in the middle of any range that is left free, and against the pure element for any added atoms. That with no reservoir has each cell at the potentials that favour it least, of those that the two crystals allow with the difference between the two mixed elements held as given. A relaxation has settled once its forces are under 0.12 eV/Å and the next step promises under 0.03 eV, or once they are under 0.35 eV/Å and two steps have gained under 0.03 eV.", "check_against_measurements": {"summary": "The calculated electron barriers were compared with 84 published values, for cleanly laid metals and a few silicides on 16 semiconductors, and their difference between two semiconductors under one contact was 0.42 eV off (root mean square), or 0.38 eV without two partly finished cases. Diamond, SiC, GaN and ZnO were then set aside, as their barriers had been 0.6 to 1.2 eV off in separate checks of changing the contact, and on the other eleven it was 0.30 eV off, against 0.58 eV for predicting none, with barriers that were 0.16 eV too low on average, and nearly 0.4 eV on ZnS, ZnTe and CdTe. The difference between two contacts on one III–V crystal was worse than predicting none, and so was that between two nitrides or other such compounds on Si or Ge. On Ge, counting a later comparison, six of the seven contacts that were calculated under 0.35 eV measure 0.49 to 0.60. The ordered alloys, InAs, GaSb, AlSb, AlP, BP, BAs, BeTe, CdSe, the polar faces of CdS, compound contacts on any of these but Si and Ge, hole barriers, interface energies and the effect of changing the face are unchecked.", "properties": {"electron barrier": {"bar": "missed, with an error in a change of 0.42 eV, against a bar of 0.40 and 1.50 for predicting no change, once two partly finished cases are counted", "least_change_taken_as_resolved": "0.45 eV"}}, "failed": {"a barrier's change between two contacts on one III–V crystal": "an error in a change of 0.22 eV, against a bar of 0.40 and 0.17 for predicting no change", "a barrier's change between two nitrides or other such compounds on Si or Ge": "an error in a change of 0.36 eV, against a bar of 0.40 and 0.26 for predicting no change"}}, "notes": ["arsenic's chemical potential is against its layers as r²SCAN relaxed them, which lie much further apart than in grey arsenic", "every interface is clean and at 0 K; the search lets the outer 3 to 4 Å of each crystal mix, which for a reactive metal can take up most or all of the contact, as that may be only 11 Å thick", "the search is short and can miss the lowest arrangement, and the barriers have no image lowering or band bending", "the k-mesh is shifted to leave out the zone's centre, so states at a band's very edge aren't sampled; a negative barrier means that the Fermi level lies in the band, and its size is rough", "VASP supplied the band edges' small steps from the k-mesh to the true extrema, and the spin–orbit shift", "the two mixed elements' chemical potentials differ as the energies of formation of InAs and GaAs do, or as nearly as the contact allows", "InGaAs₂ is an ordered crystal, which stands for the alloy with equal parts"], "caution": "Some of these results are doubtful; see the notes after them.", "electron_barrier_eV": -0.2, "hole_barrier_eV": 0.72, "hse06_band_gap_eV": 0.52, "interface_energy_J_per_m2": -0.58, "interface_energy_with_no_reservoir_J_per_m2": 0.43, "values_are": "means over the cells", "cells_without_a_result": 0, "barrier_standard_error_eV": 0.1, "barrier_standard_error_is": "from the 0.14 eV by which such a contact's cells usually scatter", "chemical_potentials_against_the_elements_eV": {"In": -0.36, "Ga": -0.49, "As": -0.36, "Y": -0.92, "Si": -0.92}, "cells": [{"contact_face": "(010)", "contact_strains_percent": [2.8, -3.1], "area_angstrom2": 98.4, "formula": "As47Ga22In22Si24Y35", "electron_barrier_eV": -0.22, "hole_barrier_eV": 0.74, "interface_energy_J_per_m2": -0.45, "rough_electron_barriers_at_the_semiconductors_upper_and_lower_faces_from_the_field_in_its_middle_eV": [-0.15, -0.29], "k_mesh": [4, 2, 1], "largest_force_eV_per_angstrom": 0.108, "relaxation_settled": true, "thickest_mixed_layer_angstrom": 3.9, "contact_atoms": 59, "contact_atoms_over_3.6_angstrom_from_the_semiconductors": 33, "structure_from_the_learned_potential": {"lattice_angstrom": [[8.308, 0.0, 0.0], [0.0, 11.84, 0.0], [-0.107, -2.571, 36.973]], "species": ["Si", "Si", "Si", "Si", "Si", "Si", "Y", "Y", "Y", "Y", "Y", "Y", "Y", "Y", "Y", "Y", "Y", "Y", "As", "As", "As", "As", "Ga", "Ga", "As", "As", "In", "In", "As", "As", "In", "In", "Ga", "Ga", "Ga", "Ga", "As", "As", "As", "As", "As", "In", "As", "In", "As", "In", "As", "In", "Ga", "As", "Ga", "As", "Ga", "As", "Ga", "As", "As", "In", "As", "In", "As", "In", "As", "In", "Ga", "As", "Ga", "As", "Ga", "As", "Ga", "As", "As", "In", "As", "In", "As", "In", "As", "In", "Ga", "As", "Ga", "As", "Ga", "As", "Ga", "As", "As", "As", "As", "In", "As", "In", "In", "In", "Y", "Ga", "Ga", "As", "Ga", "Ga", "As", "Y", "As", "As", "As", "As", "Y", "Y", "Y", "In", "In", "As", "Y", "Y", "Y", "Y", "Y", "Y", "Si", "Si", "Si", "Si", "Si", "Si", "Si", "Si", "Si", "Si", "Si", "Si", "Y", "Y", "Y", "Y", "Y", "Y", "Y", "Y", "Y", "Y", "Y", "Y", "Si", "Si", "Si", "Si", "Si", "Si"], "cartesian_positions_angstrom": [[4.16, 10.627, -15.314], [0.001, 10.627, -15.307], [0.004, 6.664, -15.278], [0.004, 2.756, -15.283], [4.159, 6.665, -15.266], [4.158, 2.757, -15.246], [6.235, 0.778, -14.69], [2.082, 0.779, -14.688], [6.235, 8.657, -14.679], [2.083, 8.657, -14.677], [6.234, 4.708, -14.533], [2.085, 4.707, -14.533], [0.001, 6.716, -12.211], [0.001, 2.7, -12.258], [4.155, 6.685, -12.157], [0.001, 10.632, -12.079], [4.154, 10.622, -12.085], [4.155, 2.677, -12.025], [6.213, 0.709, -11.919], [2.1, 0.712, -11.917], [6.224, 8.565, -11.878], [2.082, 8.566, -11.877], [2.037, 4.61, -11.078], [6.272, 4.613, -11.076], [4.151, 5.149, -9.771], [8.308, 5.453, -9.746], [6.818, 2.251, -9.652], [1.473, 2.249, -9.646], [4.164, 10.554, -9.236], [0.012, 10.585, -9.219], [6.252, 9.013, -9.176], [2.076, 9.012, -9.174], [4.155, 5.866, -7.32], [-0.001, 5.931, -7.261], [4.158, 11.849, -7.218], [0.003, 11.862, -7.165], [2.09, 1.374, -7.281], [6.221, 7.236, -7.284], [6.226, 1.373, -7.279], [2.091, 7.234, -7.282], [0.0, 10.478, -5.193], [6.231, 8.88, -5.193], [0.0, 4.557, -5.193], [6.231, 2.96, -5.193], [4.154, 10.478, -5.193], [2.077, 8.88, -5.193], [4.154, 4.557, -5.193], [2.077, 2.96, -5.193], [0.0, 0.0, -3.116], [6.231, 7.283, -3.116], [0.0, 5.92, -3.116], [6.231, 1.363, -3.116], [4.154, 0.0, -3.116], [2.077, 7.283, -3.116], [4.154, 5.92, -3.116], [2.077, 1.363, -3.116], [0.0, 10.478, -1.038], [6.231, 8.88, -1.038], [0.0, 4.557, -1.038], [6.231, 2.96, -1.038], [4.154, 10.478, -1.038], [2.077, 8.88, -1.038], [4.154, 4.557, -1.038], [2.077, 2.96, -1.038], [0.0, 0.0, 1.038], [6.231, 7.283, 1.038], [0.0, 5.92, 1.038], [6.231, 1.363, 1.038], [4.154, 0.0, 1.038], [2.077, 7.283, 1.038], [4.154, 5.92, 1.038], [2.077, 1.363, 1.038], [0.0, 10.478, 3.116], [6.231, 8.88, 3.116], [0.0, 4.557, 3.116], [6.231, 2.96, 3.116], [4.154, 10.478, 3.116], [2.077, 8.88, 3.116], [4.154, 4.557, 3.116], [2.077, 2.96, 3.116], [0.0, 0.0, 5.193], [6.231, 7.283, 5.193], [0.0, 5.92, 5.193], [6.231, 1.363, 5.193], [4.154, 0.0, 5.193], [2.077, 7.283, 5.193], [4.154, 5.92, 5.193], [2.077, 1.363, 5.193], [0.246, 3.99, 6.663], [3.996, 4.612, 7.285], [4.217, 10.505, 7.245], [6.167, 3.062, 7.195], [-0.005, 10.623, 7.41], [6.296, 8.913, 7.227], [2.164, 8.909, 7.31], [2.669, 2.182, 7.733], [1.003, 5.664, 8.779], [7.13, 0.561, 8.808], [4.591, 0.535, 8.824], [6.926, 7.207, 9.142], [0.22, 2.656, 8.928], [4.582, 6.016, 9.201], [2.794, 7.721, 9.699], [0.486, 9.25, 10.468], [-0.088, 0.16, 11.048], [0.078, 4.147, 11.06], [4.287, 4.277, 11.062], [4.214, 11.883, 11.196], [2.225, 2.141, 11.287], [6.207, 2.152, 11.514], [6.403, 6.201, 11.698], [1.742, 6.492, 12.158], [5.996, 9.84, 12.081], [2.055, 9.846, 12.886], [0.002, 11.911, 13.952], [4.046, 4.248, 13.945], [3.993, 11.925, 13.998], [-0.036, 4.129, 14.021], [3.992, 8.09, 14.162], [-0.093, 8.143, 14.145], [2.019, 2.163, 14.601], [6.152, 2.136, 14.595], [6.158, 6.12, 14.676], [6.116, 10.09, 14.878], [1.969, 6.104, 14.976], [1.952, 9.998, 15.2], [1.982, 12.082, 16.365], [6.135, 12.075, 16.29], [1.987, 4.072, 16.335], [6.139, 4.105, 16.222], [1.967, 8.029, 16.516], [6.124, 8.041, 16.367], [-0.105, 2.162, 17.017], [4.078, 2.168, 17.018], [-0.131, 6.052, 17.079], [4.087, 6.048, 17.074], [-0.152, 10.069, 17.128], [4.088, 10.066, 17.121], [1.98, 12.041, 19.371], [6.127, 12.047, 19.371], [1.98, 4.087, 19.365], [6.13, 4.089, 19.359], [1.975, 8.06, 19.395], [6.129, 8.053, 19.366], [-0.102, 2.148, 20.118], [4.054, 2.146, 20.136], [-0.102, 6.068, 20.081], [4.052, 6.07, 20.082], [-0.103, 10.056, 20.087], [4.052, 10.055, 20.093]]}, "structure_relaxed_in_r2scan": {"lattice_angstrom": [[8.308, 0.0, 0.0], [0.0, 11.84, 0.0], [-0.107, -2.574, 36.923]], "species": ["Si", "Si", "Si", "Si", "Si", "Si", "Y", "Y", "Y", "Y", "Y", "Y", "Y", "Y", "Y", "Y", "Y", "Y", "As", "As", "As", "As", "Ga", "Ga", "As", "As", "In", "In", "As", "As", "In", "In", "Ga", "Ga", "Ga", "Ga", "As", "As", "As", "As", "As", "In", "As", "In", "As", "In", "As", "In", "Ga", "As", "Ga", "As", "Ga", "As", "Ga", "As", "As", "In", "As", "In", "As", "In", "As", "In", "Ga", "As", "Ga", "As", "Ga", "As", "Ga", "As", "As", "In", "As", "In", "As", "In", "As", "In", "Ga", "As", "Ga", "As", "Ga", "As", "Ga", "As", "As", "As", "As", "In", "As", "In", "In", "In", "Y", "Ga", "Ga", "As", "Ga", "Ga", "As", "Y", "As", "As", "As", "As", "Y", "Y", "Y", "In", "In", "As", "Y", "Y", "Y", "Y", "Y", "Y", "Si", "Si", "Si", "Si", "Si", "Si", "Si", "Si", "Si", "Si", "Si", "Si", "Y", "Y", "Y", "Y", "Y", "Y", "Y", "Y", "Y", "Y", "Y", "Y", "Si", "Si", "Si", "Si", "Si", "Si"], "cartesian_positions_angstrom": [[4.158, 10.64, -15.26], [-0.001, 10.641, -15.26], [-0.0, 6.689, -15.234], [0.0, 2.744, -15.253], [4.158, 6.683, -15.215], [4.156, 2.753, -15.195], [6.23, 0.782, -14.66], [2.082, 0.783, -14.659], [6.23, 8.68, -14.657], [2.081, 8.676, -14.651], [6.236, 4.708, -14.486], [2.076, 4.708, -14.485], [-0.0, 6.762, -12.178], [0.001, 2.672, -12.262], [4.158, 6.735, -12.074], [0.001, 10.663, -12.012], [4.156, 10.654, -12.03], [4.156, 2.675, -12.009], [6.211, 0.704, -11.87], [2.099, 0.703, -11.869], [6.226, 8.602, -11.85], [2.086, 8.6, -11.85], [2.029, 4.663, -11.268], [6.283, 4.663, -11.269], [4.157, 5.017, -9.783], [8.31, 5.418, -9.768], [6.819, 2.362, -9.65], [1.492, 2.364, -9.65], [4.154, 10.55, -9.187], [0.002, 10.574, -9.162], [6.243, 9.019, -9.147], [2.067, 9.016, -9.146], [4.156, 5.841, -7.352], [0.001, 5.92, -7.282], [4.155, 11.872, -7.211], [0.001, 11.897, -7.159], [2.09, 1.402, -7.292], [6.214, 7.216, -7.276], [6.22, 1.402, -7.292], [2.097, 7.215, -7.275], [0.0, 10.478, -5.193], [6.231, 8.88, -5.193], [0.0, 4.557, -5.193], [6.231, 2.96, -5.193], [4.154, 10.478, -5.193], [2.077, 8.88, -5.193], [4.154, 4.557, -5.193], [2.077, 2.96, -5.193], [0.0, 0.0, -3.116], [6.231, 7.283, -3.116], [0.0, 5.92, -3.116], [6.231, 1.363, -3.116], [4.154, 0.0, -3.116], [2.077, 7.283, -3.116], [4.154, 5.92, -3.116], [2.077, 1.363, -3.116], [0.0, 10.478, -1.038], [6.231, 8.88, -1.038], [0.0, 4.557, -1.038], [6.231, 2.96, -1.038], [4.154, 10.478, -1.038], [2.077, 8.88, -1.038], [4.154, 4.557, -1.038], [2.077, 2.96, -1.038], [0.0, 0.0, 1.038], [6.231, 7.283, 1.038], [0.0, 5.92, 1.038], [6.231, 1.363, 1.038], [4.154, 0.0, 1.038], [2.077, 7.283, 1.038], [4.154, 5.92, 1.038], [2.077, 1.363, 1.038], [0.0, 10.478, 3.116], [6.231, 8.88, 3.116], [0.0, 4.557, 3.116], [6.231, 2.96, 3.116], [4.154, 10.478, 3.116], [2.077, 8.88, 3.116], [4.154, 4.557, 3.116], [2.077, 2.96, 3.116], [0.0, 0.0, 5.193], [6.231, 7.283, 5.193], [0.0, 5.92, 5.193], [6.231, 1.363, 5.193], [4.154, 0.0, 5.193], [2.077, 7.283, 5.193], [4.154, 5.92, 5.193], [2.077, 1.363, 5.193], [0.199, 4.092, 6.771], [3.969, 4.619, 7.282], [4.208, 10.486, 7.233], [6.141, 3.033, 7.249], [-0.003, 10.593, 7.37], [6.293, 8.898, 7.245], [2.158, 8.872, 7.333], [2.638, 2.187, 7.772], [1.144, 5.619, 8.9], [7.131, 0.482, 8.834], [4.603, 0.544, 8.806], [6.982, 7.17, 9.129], [0.186, 2.607, 9.0], [4.585, 6.028, 9.203], [2.871, 7.802, 9.729], [0.458, 9.233, 10.422], [-0.058, 0.152, 11.045], [0.056, 4.158, 11.114], [4.234, 4.245, 11.048], [4.241, 11.907, 11.179], [2.202, 2.155, 11.38], [6.2, 2.187, 11.556], [6.331, 6.207, 11.694], [1.779, 6.493, 12.162], [5.997, 9.831, 12.026], [2.045, 9.825, 12.81], [-0.023, 11.896, 13.96], [4.031, 4.234, 13.986], [3.984, 11.908, 13.98], [-0.052, 4.148, 14.055], [3.984, 8.084, 14.141], [-0.077, 8.132, 14.134], [1.996, 2.146, 14.541], [6.138, 2.127, 14.615], [6.141, 6.115, 14.705], [6.112, 10.066, 14.85], [1.964, 6.082, 14.966], [1.948, 10.01, 15.132], [1.972, 12.065, 16.362], [6.125, 12.051, 16.305], [1.975, 4.098, 16.391], [6.129, 4.119, 16.306], [1.966, 8.039, 16.516], [6.118, 8.039, 16.369], [-0.112, 2.156, 17.007], [4.064, 2.169, 16.998], [-0.133, 6.064, 17.071], [4.073, 6.062, 17.07], [-0.151, 10.056, 17.096], [4.079, 10.048, 17.085], [1.975, 12.046, 19.356], [6.122, 12.041, 19.36], [1.974, 4.081, 19.373], [6.123, 4.087, 19.356], [1.97, 8.072, 19.395], [6.125, 8.072, 19.362], [-0.105, 2.148, 20.114], [4.049, 2.144, 20.137], [-0.103, 6.074, 20.043], [4.045, 6.075, 20.047], [-0.105, 10.063, 20.041], [4.048, 10.066, 20.057]]}}, {"contact_face": "(010)", "contact_strains_percent": [6.5, -6.4], "area_angstrom2": 98.4, "formula": "As50Ga21In22Si24Y36", "electron_barrier_eV": -0.19, "hole_barrier_eV": 0.71, "interface_energy_J_per_m2": -0.7, "rough_electron_barriers_at_the_semiconductors_upper_and_lower_faces_from_the_field_in_its_middle_eV": [-0.27, -0.1], "depth_of_the_deepest_atom_whose_bonding_differs_from_the_bulks_angstrom": 3.9, "k_mesh": [4, 2, 1], "largest_force_eV_per_angstrom": 0.086, "relaxation_settled": true, "thickest_mixed_layer_angstrom": 4.0, "contact_atoms": 60, "contact_atoms_over_3.6_angstrom_from_the_semiconductors": 33, "structure_from_the_learned_potential": {"lattice_angstrom": [[0.0, 5.92, 0.0], [-16.617, 0.0, 0.0], [7.676, -0.027, 37.914]], "species": ["Si", "Si", "Si", "Si", "Si", "Si", "Y", "Y", "Y", "Y", "Y", "Y", "Y", "Y", "As", "As", "Y", "Y", "Y", "Ga", "Y", "As", "As", "As", "As", "As", "As", "As", "In", "In", "In", "In", "Ga", "Ga", "Ga", "Ga", "As", "As", "As", "As", "As", "In", "As", "In", "As", "In", "As", "In", "Ga", "As", "Ga", "As", "Ga", "As", "Ga", "As", "As", "In", "As", "In", "As", "In", "As", "In", "Ga", "As", "Ga", "As", "Ga", "As", "Ga", "As", "As", "In", "As", "In", "As", "In", "As", "In", "Ga", "As", "Ga", "As", "Ga", "As", "Ga", "As", "As", "As", "In", "As", "As", "In", "In", "In", "Ga", "Ga", "In", "Ga", "Ga", "Y", "As", "As", "Y", "Y", "As", "As", "As", "As", "Y", "As", "Y", "Y", "In", "As", "As", "Y", "Y", "Y", "Y", "Y", "Y", "Si", "Si", "Si", "Si", "Si", "Si", "Si", "Si", "Si", "Si", "Si", "Si", "Y", "Y", "Y", "Y", "Y", "Y", "Y", "Y", "Y", "Y", "Y", "Y", "Si", "Si", "Si", "Si", "Si", "Si"], "cartesian_positions_angstrom": [[-0.021, 5.432, -15.636], [-5.572, 5.396, -15.647], [-11.066, 5.394, -15.623], [-13.841, 2.463, -15.547], [-2.791, 2.47, -15.566], [-8.317, 2.419, -15.527], [-2.799, 5.423, -14.982], [-13.846, 5.418, -14.973], [-0.013, 2.472, -14.869], [-5.563, 2.438, -14.864], [-11.062, 2.446, -14.856], [-8.315, 5.372, -14.779], [-2.755, 2.493, -12.499], [-13.879, 2.484, -12.49], [-2.724, 5.507, -12.27], [-13.918, 5.5, -12.261], [-8.314, 2.444, -12.304], [-0.014, 5.452, -12.15], [-11.208, 5.383, -11.983], [-8.319, 5.396, -11.994], [-5.432, 5.383, -11.967], [-0.011, 2.458, -11.935], [-5.505, 2.388, -11.98], [-11.125, 2.388, -11.972], [-8.305, 4.486, -9.62], [-12.394, 4.646, -9.358], [-4.218, 4.64, -9.363], [0.001, 4.858, -9.271], [-10.467, 2.909, -9.332], [-6.15, 2.903, -9.331], [-1.988, 3.208, -9.18], [-14.623, 3.215, -9.173], [-8.306, 5.827, -7.338], [-4.157, 5.883, -7.257], [-12.454, 5.888, -7.253], [0.001, 6.016, -7.159], [-10.354, 1.295, -7.31], [-6.253, 1.292, -7.31], [-2.1, 1.39, -7.3], [-14.512, 1.389, -7.299], [-12.462, 4.557, -5.193], [-14.54, 2.96, -5.193], [-8.308, 4.557, -5.193], [-10.385, 2.96, -5.193], [-4.154, 4.557, -5.193], [-6.231, 2.96, -5.193], [-16.617, 4.557, -5.193], [-2.077, 2.96, -5.193], [-12.462, 0.0, -3.116], [-14.54, 1.363, -3.116], [-8.308, 0.0, -3.116], [-10.385, 1.363, -3.116], [-4.154, 0.0, -3.116], [-6.231, 1.363, -3.116], [-16.617, 0.0, -3.116], [-2.077, 1.363, -3.116], [-12.462, 4.557, -1.038], [-14.54, 2.96, -1.038], [-8.308, 4.557, -1.038], [-10.385, 2.96, -1.038], [-4.154, 4.557, -1.038], [-6.231, 2.96, -1.038], [-16.617, 4.557, -1.038], [-2.077, 2.96, -1.038], [-12.462, 0.0, 1.038], [-14.54, 1.363, 1.038], [-8.308, 0.0, 1.038], [-10.385, 1.363, 1.038], [-4.154, 0.0, 1.038], [-6.231, 1.363, 1.038], [-16.617, 0.0, 1.038], [-2.077, 1.363, 1.038], [-12.462, 4.557, 3.116], [-14.54, 2.96, 3.116], [-8.308, 4.557, 3.116], [-10.385, 2.96, 3.116], [-4.154, 4.557, 3.116], [-6.231, 2.96, 3.116], [-16.617, 4.557, 3.116], [-2.077, 2.96, 3.116], [-12.462, 0.0, 5.193], [-14.54, 1.363, 5.193], [-8.308, 0.0, 5.193], [-10.385, 1.363, 5.193], [-4.154, 0.0, 5.193], [-6.231, 1.363, 5.193], [-16.617, 0.0, 5.193], [-2.077, 1.363, 5.193], [-12.578, 4.392, 7.144], [-16.451, 4.491, 7.134], [-2.057, 3.074, 7.233], [-4.168, 4.752, 7.374], [-8.241, 4.63, 7.386], [-10.369, 2.862, 7.402], [-6.111, 2.84, 7.341], [-14.576, 2.617, 7.46], [-13.28, 6.004, 8.823], [-16.038, 6.066, 9.0], [-2.265, 0.398, 9.113], [-11.2, 1.262, 9.353], [-9.756, 5.058, 9.398], [-6.108, 5.167, 9.689], [-2.165, 3.296, 9.961], [-6.083, 2.18, 9.92], [-14.505, 2.08, 10.778], [-8.815, 2.37, 10.89], [-14.474, 5.049, 11.208], [-8.432, 5.326, 11.568], [-11.675, 2.327, 11.556], [-0.795, 2.199, 11.685], [-11.56, 5.28, 11.794], [-3.924, 5.21, 11.772], [-0.79, 5.185, 11.834], [-3.827, 2.295, 11.98], [-6.199, 6.224, 12.909], [-14.458, 2.405, 13.565], [-8.811, 2.542, 13.658], [-14.484, 5.327, 14.429], [-11.663, 2.367, 14.517], [-8.906, 5.415, 14.613], [-0.588, 2.35, 14.558], [-3.48, 5.368, 14.643], [-6.242, 2.614, 14.872], [-11.717, 5.334, 15.192], [-0.646, 5.289, 15.204], [-3.414, 2.427, 15.323], [-6.22, 5.486, 15.647], [-14.481, 2.353, 15.818], [-8.964, 2.473, 15.912], [-4.772, 1.021, 16.992], [-2.018, 3.862, 16.846], [-10.355, 0.902, 16.981], [-7.57, 3.99, 17.146], [-15.897, 0.844, 16.951], [-13.09, 3.908, 16.927], [-4.744, 3.954, 17.747], [-2.019, 0.897, 17.662], [-10.389, 3.966, 17.78], [-7.544, 0.979, 17.843], [-15.914, 3.894, 17.72], [-13.086, 0.852, 17.732], [-4.768, 0.962, 20.022], [-2.007, 3.869, 20.004], [-10.35, 0.974, 20.012], [-7.558, 3.923, 20.052], [-15.894, 0.918, 19.999], [-13.124, 3.872, 19.986], [-4.758, 3.905, 20.761], [-2.013, 0.912, 20.798], [-10.338, 3.911, 20.773], [-7.571, 0.98, 20.798], [-15.883, 3.885, 20.794], [-13.139, 0.937, 20.75]]}, "structure_relaxed_in_r2scan": {"lattice_angstrom": [[0.0, 5.92, 0.0], [-16.617, 0.0, 0.0], [7.702, 0.087, 37.929]], "species": ["Si", "Si", "Si", "Si", "Si", "Si", "Y", "Y", "Y", "Y", "Y", "Y", "Y", "Y", "As", "As", "Y", "Y", "Y", "Ga", "Y", "As", "As", "As", "As", "As", "As", "As", "In", "In", "In", "In", "Ga", "Ga", "Ga", "Ga", "As", "As", "As", "As", "As", "In", "As", "In", "As", "In", "As", "In", "Ga", "As", "Ga", "As", "Ga", "As", "Ga", "As", "As", "In", "As", "In", "As", "In", "As", "In", "Ga", "As", "Ga", "As", "Ga", "As", "Ga", "As", "As", "In", "As", "In", "As", "In", "As", "In", "Ga", "As", "Ga", "As", "Ga", "As", "Ga", "As", "As", "As", "In", "As", "As", "In", "In", "In", "Ga", "Ga", "In", "Ga", "Ga", "Y", "As", "As", "Y", "Y", "As", "As", "As", "As", "Y", "As", "Y", "Y", "In", "As", "As", "Y", "Y", "Y", "Y", "Y", "Y", "Si", "Si", "Si", "Si", "Si", "Si", "Si", "Si", "Si", "Si", "Si", "Si", "Y", "Y", "Y", "Y", "Y", "Y", "Y", "Y", "Y", "Y", "Y", "Y", "Si", "Si", "Si", "Si", "Si", "Si"], "cartesian_positions_angstrom": [[-0.004, 5.408, -15.641], [-5.554, 5.391, -15.642], [-11.053, 5.368, -15.625], [-13.827, 2.436, -15.545], [-2.793, 2.446, -15.549], [-8.305, 2.408, -15.55], [-2.78, 5.404, -15.008], [-13.837, 5.379, -15.002], [-0.004, 2.46, -14.902], [-5.559, 2.433, -14.858], [-11.046, 2.436, -14.86], [-8.308, 5.358, -14.81], [-2.76, 2.402, -12.441], [-13.852, 2.424, -12.427], [-2.733, 5.396, -12.292], [-13.884, 5.414, -12.285], [-8.305, 2.466, -12.192], [-0.001, 5.397, -12.054], [-11.191, 5.343, -11.903], [-8.31, 5.417, -12.029], [-5.427, 5.347, -11.88], [0.004, 2.386, -12.068], [-5.506, 2.32, -11.925], [-11.107, 2.322, -11.931], [-8.313, 4.485, -9.662], [-12.458, 4.678, -9.314], [-4.164, 4.694, -9.301], [-0.021, 4.823, -9.224], [-10.536, 2.96, -9.276], [-6.08, 2.971, -9.275], [-1.972, 3.103, -9.396], [-14.677, 3.13, -9.344], [-8.309, 5.828, -7.358], [-4.116, 5.932, -7.231], [-12.504, 5.921, -7.239], [-0.011, 6.023, -7.16], [-10.365, 1.292, -7.297], [-6.258, 1.299, -7.297], [-2.091, 1.437, -7.304], [-14.534, 1.426, -7.3], [-12.462, 4.557, -5.193], [-14.54, 2.96, -5.193], [-8.308, 4.557, -5.193], [-10.385, 2.96, -5.193], [-4.154, 4.557, -5.193], [-6.231, 2.96, -5.193], [-16.617, 4.557, -5.193], [-2.077, 2.96, -5.193], [-12.462, 0.0, -3.116], [-14.54, 1.363, -3.116], [-8.308, 0.0, -3.116], [-10.385, 1.363, -3.116], [-4.154, 0.0, -3.116], [-6.231, 1.363, -3.116], [-16.617, 0.0, -3.116], [-2.077, 1.363, -3.116], [-12.462, 4.557, -1.038], [-14.54, 2.96, -1.038], [-8.308, 4.557, -1.038], [-10.385, 2.96, -1.038], [-4.154, 4.557, -1.038], [-6.231, 2.96, -1.038], [-16.617, 4.557, -1.038], [-2.077, 2.96, -1.038], [-12.462, 0.0, 1.038], [-14.54, 1.363, 1.038], [-8.308, 0.0, 1.038], [-10.385, 1.363, 1.038], [-4.154, 0.0, 1.038], [-6.231, 1.363, 1.038], [-16.617, 0.0, 1.038], [-2.077, 1.363, 1.038], [-12.462, 4.557, 3.116], [-14.54, 2.96, 3.116], [-8.308, 4.557, 3.116], [-10.385, 2.96, 3.116], [-4.154, 4.557, 3.116], [-6.231, 2.96, 3.116], [-16.617, 4.557, 3.116], [-2.077, 2.96, 3.116], [-12.462, 0.0, 5.193], [-14.54, 1.363, 5.193], [-8.308, 0.0, 5.193], [-10.385, 1.363, 5.193], [-4.154, 0.0, 5.193], [-6.231, 1.363, 5.193], [-16.617, 0.0, 5.193], [-2.077, 1.363, 5.193], [-12.605, 4.354, 7.115], [-16.401, 4.517, 7.16], [-1.974, 3.092, 7.189], [-4.155, 4.703, 7.341], [-8.273, 4.624, 7.362], [-10.388, 2.858, 7.429], [-6.167, 2.855, 7.322], [-14.587, 2.546, 7.496], [-13.243, 5.962, 8.806], [-16.238, 6.247, 8.955], [-2.547, 0.166, 9.285], [-11.172, 1.223, 9.356], [-9.772, 5.018, 9.435], [-6.184, 5.16, 9.723], [-2.234, 3.086, 9.856], [-6.142, 2.158, 9.862], [-14.492, 2.136, 10.766], [-8.853, 2.381, 10.898], [-14.501, 5.093, 10.936], [-8.402, 5.264, 11.601], [-11.696, 2.242, 11.562], [-0.817, 2.196, 11.651], [-11.591, 5.186, 11.83], [-3.993, 5.138, 11.822], [-0.855, 5.135, 11.809], [-3.912, 2.227, 11.889], [-6.277, 6.285, 12.964], [-14.541, 2.352, 13.551], [-8.86, 2.445, 13.679], [-14.559, 5.334, 14.474], [-11.706, 2.285, 14.518], [-8.981, 5.421, 14.673], [-0.636, 2.324, 14.585], [-3.543, 5.384, 14.669], [-6.256, 2.692, 14.856], [-11.807, 5.212, 14.984], [-0.744, 5.209, 15.046], [-3.447, 2.432, 15.379], [-6.259, 5.544, 15.654], [-14.477, 2.407, 15.811], [-8.953, 2.589, 15.927], [-4.762, 1.089, 17.009], [-2.02, 3.907, 16.857], [-10.254, 1.089, 17.116], [-7.546, 4.108, 17.183], [-15.826, 0.985, 17.078], [-13.107, 3.982, 16.932], [-4.731, 4.02, 17.756], [-1.992, 0.945, 17.646], [-10.389, 4.081, 17.774], [-7.5, 1.106, 17.852], [-15.908, 3.99, 17.697], [-13.028, 0.938, 17.704], [-4.732, 1.058, 20.038], [-1.981, 3.945, 20.001], [-10.322, 1.06, 20.047], [-7.522, 4.03, 20.063], [-15.869, 0.995, 20.017], [-13.089, 3.992, 20.001], [-4.724, 3.993, 20.723], [-1.99, 0.999, 20.755], [-10.298, 4.008, 20.728], [-7.534, 1.068, 20.77], [-15.853, 3.98, 20.772], [-13.117, 1.024, 20.708]]}}], "notes_on_the_results": {"notes": ["in cell 2 the two interfaces together are rich in the semiconductor's anions, as the search could choose among a face's endings and add atoms; a real contact with fewer to draw on could have another barrier", "at electron barriers under 0.17 eV the Fermi level is inside r²SCAN's own conduction band, whose electrons may hold the barrier up", "in all of its cells the two crystals have mixed, so the interface isn't abrupt: the barrier there is that of the mixed layer found, and not of the contact's own crystal and face, and the interface energy includes the heat of that reaction, as far as this thin cell and short search let it go", "the search could add or remove atoms at the chemical potentials given, as if from a reservoir, and the interface energy includes what that gained; had the two crystals been their only source, with pure elements left over or the alloy's proportions shifted, the same cells would give 0.43 J/m², or less if those elements reacted in turn", "the calculated gap is 0.2 to 0.4 eV narrower than the measured one"]}, "run_times": ["structure search with the learned potential PET-MAD, 6 runs (145 to 165 atoms): 484 to 1,080 s each on 16 vCPUs (AMD EPYC, Intel Xeon).", "r²SCAN relaxation in our DFT code, 2 runs (150 to 153 atoms): 232 to 370 s each on 16 vCPUs (AMD EPYC).", "r²SCAN single point in our DFT code (150 atoms): 545 s on 16 vCPUs (AMD EPYC).", "r²SCAN single point in our DFT code (153 atoms): 492 s on 16 vCPUs (AMD EPYC)."]}